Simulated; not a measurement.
{"formula": "Ba5SrO6", "space_group": "C2/m", "property": "Seebeck coefficient against doping and temperature", "of": {"carriers": "holes"}, "method": {"name": "Boltzmann equation at a constant relaxation time, on HSE06's bands with spin–orbit coupling, as our own script fitted them to its levels and r²SCAN's", "program": "The DFT code and BoltzTraP2 26.3.1"}, "notes": ["BoltzTraP2 interpolated the bands from 488 k-points that symmetry leaves distinct, and misses further points near the edges by about 2 meV.", "Each mass is that of one parabolic band with as many holes and the same conductivity or Seebeck coefficient.", "The values without an axis are for grains of all orientations side by side. In so low a symmetry the axes are the conductivity's principal ones, which are found anew at each doping and temperature.", "While one sign of carrier conducts, the coefficient depends on how the relaxation time changes with energy, and not on its length. The second set of values has scattering in proportion to the density of states, which in doped crystals missed measurements by more, nearly always falling short, and sometimes had the wrong sign.", "Doping only moves the Fermi level in the static crystal's bands, which is crude at 10²¹ per cm³. Phonon drag and polarons are left out, and whether the crystal can be so doped or so heated isn't calculated.", "The remaining notes are on the crystal's structure and ground state.", "The gap in r²SCAN is typically 20 to 30% too narrow, by our tests."], "caution": "Some of these results are doubtful; see the notes after them.", "structure": {"cell": {"a": 6.717, "b": 11.636, "c": 6.706, "beta": 109.49}, "sites": [["Ba", "2a", 0, 0, 0], ["Ba", "4g", 0, 0.3355, 0], ["Ba", "4h", 0, 0.1672, 0.5], ["Sr", "2d", 0, 0.5, 0.5], ["O", "4i", 0.2611, 0, 0.7452], ["O", "8j", 0.2415, 0.3398, 0.7439]], "relaxed_in": "r²SCAN", "starting_structure": "a calculated one from the Alexandria database"}, "values": {"net_doping_per_cm3": [1e+18, 1e+19, 1e+20, 1e+21], "seebeck_coefficient_microvolt_per_K": {"300 K": [667, 470, 283, 130], "600 K": [778, 580, 383, 195], "900 K": [826, 627, 430, 235]}, "seebeck_coefficient_with_scattering_by_density_of_states_microvolt_per_K": {"300 K": [540, 344, 162, 55], "600 K": [680, 482, 288, 123], "900 K": [752, 554, 357, 172]}, "seebeck_coefficient_by_axis_microvolt_per_K": {"best conducting": {"300 K": [654, 457, 271, 123], "600 K": [767, 569, 372, 186], "900 K": [818, 620, 422, 228]}, "second": {"300 K": [704, 506, 315, 148], "600 K": [801, 602, 405, 212], "900 K": [838, 640, 442, 244]}, "third": {"300 K": [698, 501, 309, 137], "600 K": [796, 598, 400, 210], "900 K": [840, 642, 443, 248]}}, "conductivity_over_relaxation_time_1e18_per_ohm_m_s": {"300 K": [0.022, 0.22, 2.2, 18], "600 K": [0.016, 0.16, 1.6, 15], "900 K": [0.013, 0.13, 1.3, 12]}, "conductivity_over_relaxation_time_by_axis_1e18_per_ohm_m_s": {"best conducting": {"300 K": [0.049, 0.48, 4.6, 36], "600 K": [0.032, 0.32, 3.2, 28], "900 K": [0.024, 0.24, 2.4, 22]}, "second": {"300 K": [0.0096, 0.096, 0.98, 9.8], "600 K": [0.009, 0.09, 0.9, 8.7], "900 K": [0.0076, 0.076, 0.76, 7.3]}, "third": {"300 K": [0.0089, 0.089, 0.91, 8.8], "600 K": [0.0079, 0.079, 0.78, 7.5], "900 K": [0.0066, 0.066, 0.66, 6.4]}}, "fermi_level_below_the_valence_band_top_eV": {"300 K": [-0.12, -0.06, 0.0, 0.09], "600 K": [-0.33, -0.21, -0.09, 0.05], "900 K": [-0.56, -0.38, -0.2, -0.01]}, "conductivity_mass_in_electron_masses": {"300 K": [1.3, 1.3, 1.3, 1.5], "600 K": [1.7, 1.7, 1.7, 1.9], "900 K": [2.2, 2.2, 2.2, 2.4]}, "seebeck_mass_in_electron_masses": {"300 K": [3.8, 3.9, 4.1, 5.0], "600 K": [4.5, 4.5, 4.5, 4.6], "900 K": [4.4, 4.4, 4.4, 4.3]}, "highest_power_factor_over_relaxation_time_1e10_W_per_m_K2_s": {"300 K": 31, "600 K": 56, "900 K": 66}, "doping_at_that_power_factor_per_cm3": {"300 K": 9e+20, "600 K": 1e+21, "900 K": 1e+21}, "seebeck_coefficient_at_that_power_factor_microvolt_per_K": {"300 K": 136, "600 K": 195, "900 K": 235}, "gap_of_these_bands_eV": 3.44}, "ground_state": {"method": "r²SCAN", "program": "dft", "energy_above_hull_meV_per_atom": 13, "magnetic_order": "none"}, "notes_on_the_results": {"notes": ["The bands are r²SCAN's, corrected by a fit to HSE06's own levels at 40 k-points. Near the edges the fit misses a point that is left out of it by about 3 meV, on average.", "The bands have a gap of 3.44 eV, against a gap of 2.49 eV in r²SCAN with spin–orbit coupling.", "Within 0.3 eV of their top, the valence bands have maxima at the zone-boundary point k = (0, 1, 0) (one valley), at the zone-boundary point k = (0.5, 0.5, −0.5) (2 valleys, 0.04 eV lower), at the zone-boundary point k = (0, 1, 0) (one valley, 0.12 eV lower), at the zone-boundary point k = (0.5, 0.5, −0.5) (2 valleys, 0.13 eV lower) and further off at other points. Here k is in the reciprocal axes of the conventional cell. Valleys with a barrier of under 15 meV between them count as one.", "The highest power factor is sought among the dopings of 10¹⁷ to 10²¹ per cm³ that give the coefficient the carriers' own sign, and leave the Fermi level within 0.5 eV of the gap. At 600 and 900 K it is still rising at one of those limits."], "on_the_method": {"known_error": "In our only tests with gaps over 1 eV in r²SCAN, on three oxides and TiCoSb, whose gaps reach 2.2 eV, it fell short of all 14 measured coefficients, typically by a third."}}, "run_times": {"this_property": ["r²SCAN+SOC single point with band energies, 8 runs (12 atoms, 36 k-points): from 11 s (bands at 6 k-points) to 44 s (bands at 137 k-points) on 16 vCPUs (AMD EPYC), summing to 3.6 min.", "Gaussian-process model of a hybrid's correction to the bands, 3 runs: 2 to 5 s each on 4 vCPUs (AMD EPYC), summing to 11 s.", "HSE06+SOC single point with band energies, 2 runs (12 atoms, 3×3×3 k-mesh, light settings): 1.9 min (bands at 12 k-points) and 2.9 min (bands at 18 k-points) on 16 vCPUs (AMD EPYC).", "BoltzTraP2, band interpolation and Boltzmann transport (12 atoms, 16 bands, 488 irreducible k-points): 6 s on 4 vCPUs (AMD EPYC).", "BoltzTraP2, band interpolation and search for valleys (12 atoms, 16 bands, 488 irreducible k-points): 2 s on 4 vCPUs (AMD EPYC).", "Together these used 2.3 vCPU-hours."]}}